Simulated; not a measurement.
{"formula": "Li4HfVO6", "space_group": "C2", "property": "orbital make-up of the electronic states", "method": {"name": "r²SCAN+U (U = 1 eV on V), with Löwdin's projections of the states", "program": "our DFT code", "known_error": "In our tests on eleven compounds of Cr to Ni, VASP's U, which acts on other orbitals than our DFT code's, gave the d states 1 to 9 points more of the valence edge, in one made the lowest empty state another band's, and moved the d states' centre up by up to 0.4 eV and the anion's p down by up to 0.6 in the five where those were compared, while another choice of orbitals often changes a share by 10 to 60% of itself."}, "notes": ["Our DFT code projects the states on free atoms' orbitals, made orthogonal by Löwdin's method, and our own script averages over energy, so counts and shares are approximate.", "A shell's centre is the mean energy of the middle 80% of its filled states, over all its element's atoms, and its marks are the means around their 10% and 90% points. Its count includes its share of the bonds, so a formally empty shell has one too.", "What a shell has below the lowest energy that is counted, as in the 2s bands of N, O and F, is left out, so its count can be short.", "Energies are from the valence-band top, and states are counted down to −12 eV. A shell may have gaps between its marks, so its centre is a mean and needn't be a level. Weight in a distant band can pull a mark far out, and the centre too.", "The U lowers the filled states of the shell that it acts on and raises the empty ones, so these figures depend on its size.", "The shares of the highest filled and the lowest empty state are means over any states that are degenerate with them. Those within 0.3 eV can differ, since a flatter band nearby can outweigh that state.", "The rest of the states lies in shells that aren't named, such as most elements' outer s, or in no orbital, as between the atoms. Most metals' empty p shells aren't projected on, so their neighbours' counts and shares take in part of that weight.", "These states are calculated without spin–orbit coupling, which would split Hf 5d.", "The remaining notes are on the crystal's structure and ground state.", "r²SCAN+U can choose the wrong magnetic order, or give one to a crystal that really has none.", "A U can give moments to a compound with one d electron that really has none, as it does the metal SrVO₃, and VO₂, whose ions really pair."], "caution": "The crystal's structure or ground state is in some doubt; see the notes after the results.", "values": {"filled_shells": {"Hf 5d": {"electrons_per_atom": 1.8, "centre_eV": -4.47, "lower_mark_eV": -5.5, "upper_mark_eV": -2.7}, "V 3d": {"electrons_per_atom": 2.9, "centre_eV": -3.59, "lower_mark_eV": -5.4, "upper_mark_eV": 0.0}, "O 2p": {"electrons_per_atom": 5.1, "centre_eV": -3.39, "lower_mark_eV": -5.2, "upper_mark_eV": -1.9}}, "shares_within_0.3_eV_of_the_valence_band_top_percent": {"V 3d": 65, "O 2p": 31, "Hf 5d": 1, "the rest": 3}, "shares_within_0.3_eV_of_the_conduction_band_bottom_percent": {"V 3d": 77, "O 2p": 19, "Hf 5d": 1, "the rest": 3}, "shares_of_the_highest_filled_state_percent": {"V 3d": 64, "O 2p": 32, "Hf 5d": 1, "the rest": 3}, "shares_of_the_lowest_empty_state_percent": {"V 3d": 77, "O 2p": 18, "Hf 5d": 2, "the rest": 4}}, "structure": {"cell": {"a": 5.14, "b": 9.017, "c": 5.086, "beta": 108.63}, "sites": [["Li", "2a", 0, 0, 0], ["Li", "2a", 0, 0.3117, 0], ["Li", "2a", 0, 0.6778, 0], ["Li", "2b", 0, 0.1572, 0.5], ["Hf", "2b", 0, 0.4979, 0.5], ["V", "2b", 0, 0.8271, 0.5], ["O", "4c", 0.227, 0.6652, 0.7391], ["O", "4c", 0.2315, 0.8307, 0.2786], ["O", "4c", 0.2407, 0.9787, 0.733]], "relaxed_in": "r²SCAN+U (U = 1 eV on V)", "starting_structure": "a calculated one from the Open Quantum Materials Database"}, "ground_state": {"method": "r²SCAN+U", "program": "our DFT code", "energy_above_hull_meV_per_atom": 46, "magnetic_order": "antiferromagnetic", "kind_of_order_is_decided_in_this_method": false}, "notes_on_the_results": {"notes": ["The remaining notes are on the crystal's structure and ground state.", "The magnetic order is undecided, since the lowest states are too close to rank with confidence.", "The gap depends on the order: in r²SCAN+U and on the same k-points, another state, with a net moment of 1.0 μB per formula unit, has a gap that is 0.14 eV narrower.", "The electrons with a U may settle in several states, and this is the lowest that a search found in this cell."]}, "run_times": {"this_property": ["Our DFT code, r²SCAN+U single point with density of states (24 atoms, 108 k-points, 1,014-point k-mesh for the density of states, spin-polarised): 56 s on 16 vCPUs (AMD EPYC)."]}}